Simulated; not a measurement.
{"formula": "C12H8MnN10", "space_group": "P-1", "property": "band gap and magnetic moments under pressure", "method": {"name": "r²SCAN+rVV10, from cells of slightly less and more volume with the shape and atoms relaxed, at 0 K", "program": "dft", "known_error": "In our tests of r²SCAN on nine mostly stiff crystals without moments, the gap's dE/d ln V was on average 1.0 eV from the measured one and its dE/dP 7 meV per GPa, though a soft crystal's error per GPa can be many times that, and those tests say nothing of a magnet's slopes."}, "notes": ["Its molecules, chains or layers are only weakly bound to one another, so the modulus, and any slope per GPa, is rough.", "The remaining notes are on the crystal's structure and ground state.", "Without a U, the gap in r²SCAN+rVV10 of a compound with moments on an open d shell can be several times too narrow.", "r²SCAN+rVV10 can choose the wrong magnetic order, or give one to a crystal that really has none."], "caution": "The crystal's structure or ground state is in some doubt; see the notes after the results.", "values": {"gap_slope_with_pressure_meV_per_GPa": -86.9, "gap_slope_with_log_volume_eV": 1.0, "least_direct_gap_slope_with_log_volume_eV": 1.09, "log_moment_slope_with_log_volume": -0.04, "hydrostatic_bulk_modulus_GPa": 11.5}, "structure": {"cell": {"a": 6.256, "b": 7.236, "c": 8.351, "alpha": 86.47, "beta": 68.04, "gamma": 88.79}, "sites": [["Mn", "1a", 0, 0, 0], ["C", "2i", 0.0839, 0.7362, 0.5376], ["C", "2i", 0.1158, 0.2818, 0.4974], ["C", "2i", 0.2373, 0.8937, 0.2628], ["C", "2i", 0.2685, 0.826, 0.4123], ["C", "2i", 0.3015, 0.3707, 0.9254], ["C", "2i", 0.3462, 0.6806, 0.85], ["N", "2i", 0.0406, 0.8742, 0.2389], ["N", "2i", 0.1377, 0.2152, 0.642], ["N", "2i", 0.2169, 0.2329, 1.0017], ["N", "2i", 0.3022, 0.8391, 0.8501], ["N", "2i", 0.415, 0.5115, 0.8333], ["H", "2i", 0.0892, 0.6818, 0.6597], ["H", "2i", 0.2656, 0.3543, 0.4057], ["H", "2i", 0.3725, 0.9685, 0.1591], ["H", "2i", 0.4329, 0.8446, 0.4252]], "relaxed_in": "r²SCAN+rVV10", "starting_structure": "a measured one from the Crystallography Open Database"}, "ground_state": {"method": "r²SCAN+rVV10", "program": "dft", "energy_above_hull_meV_per_atom": 323, "band_gap_eV": 1.47, "magnetic_order": "antiferromagnetic"}, "notes_on_the_results": {"notes": ["With 2% less and more volume (steps of 0.02 in ln V), and the shape and atoms relaxed, in the same magnetic order, the pressure changes by +0.25 and −0.21 GPa, which is a bulk modulus of 11.5 GPa. Each 1% of volume changes a by 0.29%, b by 0.24% and c by 0.44%, and the angles too.", "The r²SCAN+rVV10 gap changes by −21 meV when squeezed and by +19 meV when stretched, so dE/d ln V is 1.00 eV and dE/dP is −86.9 meV per GPa.", "The least direct gap changes by −23 meV when squeezed and by +21 meV when stretched, so its dE/d ln V is 1.09 eV and its dE/dP is −94.9 meV per GPa.", "The integral of the spin density's size, which is 0.16 μB per atom, changes by +0.07% when squeezed and by −0.07% when stretched, so d ln m/d ln V is −0.04.", "The remaining notes are on the crystal's structure and ground state.", "The crystal's relaxation moved far from the starting structure.", "Its volume ends 10% smaller and its cell's c ends 8% shorter than in the measured structure from which it began. The calculation leaves out thermal and zero-point expansion."]}, "run_times": {"this_property": ["r²SCAN+rVV10 relaxation in a fixed cell, 11 runs (62 atoms, 72 k-points, spin-polarised): from 73 s (3 steps) to 3.5 min (9 steps) on 16 vCPUs (AMD EPYC), summing to 23 min.", "r²SCAN+rVV10 single point with band energies, 3 runs (62 atoms, 72 k-points, bands at 46 k-points, spin-polarised): 55 to 72 s each on 16 vCPUs (AMD EPYC), summing to 3.1 min.", "Together these used 6.9 vCPU-hours."]}}